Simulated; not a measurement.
{"material": "amorphous SiO₂/largely crystalline HfO₂ with an oxide layer of 50% Dy and 50% La, at 3.6×10¹⁴ cations/cm²", "family": "thinner and thicker dipole layers between amorphous silica and largely crystalline hafnia", "design": {"dopant": "La", "codopant": "Dy", "share": 50, "cations": 4}, "added_cations_1e14_per_cm2": {"Dy": 1.81, "La": 1.81}, "method": "Learned potentials made this structure. NEP89 quenched the two films, and PET-MAD relaxed them, and then, with every mass set to 25 u, melted the middle of the stack at 5000 K, held it at 3200 K for 4.5 ps, cooled it to 1400 K in 9 ps and then to 100 K, and relaxed it. r²SCAN in our DFT code at 500 eV (PAW, Γ point, dipole correction) then relaxed it for up to 12 steps, towards 0.12 eV/Å. Atoms tagged 0 stayed where the potentials put them, and those tagged 2 moved as one body. The undoped stacks' and crystalline oxides' values were calculated beforehand in our DFT code, with the same PAW files. A threshold shift is the vacuum step of a blank, which is the same stack with a layer of HfO₂, less this stack's. The learned potential is poor for open 4f shells, so it melted Y in place of Dy, and only the DFT relaxation tells the two apart. There Dy is trivalent, with its 4f electrons held in the core, so their levels are left out of the gap. The blank's layer has as many cations as this one. What HSE06 adds to the blank is taken from a blank with eight. No cell was tested for whether bonds still join the silica to the hafnia.", "check_against_measurements": "At this dose the method failed its check. With La, Al and Y, mean shifts from the blank were 0.165 V off, where predicting no shift gives 0.166, though the three came out in the measured order. From the stack with no layer, which wasn't the check's zero, they were 0.05 V off. The measured values were interpolated or scaled from other doses, and the other elements and quantities are unchecked at this one. Measured with Dy alone, in other stacks: about −0.25 V from a 1 nm cap, of which an unknown share reached the interface (Van Elshocht et al., Journal of Vacuum Science and Technology B 27, 209, 2009). Measured with La alone, in other stacks: −55 mV for each 10¹⁴/cm² (Suarez-Segovia et al., IEEE Electron Device Letters), and −0.35 V from a cap of unknown dose (Sato et al., VLSI Symposium 2008).", "limits": "There is no silicon channel, gate metal or fixed charge, and the layer was put at the interface by hand. The potentials have no explicit long-range electrostatics. PET-MAD's energies favour large dipoles more than r²SCAN's do, so it probably exaggerates differences between layers. The slab's free faces can set its gap. The melt's height is fixed by an assumed volume for each oxide, which the added thickness mostly repeats.", "note": "This is one small glass. Its step scatters from glass to glass by 0.6 to 1.2 V, depending on the layer, so only the mean of many is a prediction. A state's shares are as our DFT code divides it among the atoms, and another division would give other shares.", "caution": "Some of these results are doubtful; see the notes after them.", "zero_of_the_shifts": "The blank only adds HfO₂ to HfO₂, which should shift nothing, yet its vacuum step lies 0.21 ± 0.05 V from that of the stack with no layer, for an unknown cause. So the zero of these shifts is unsure by about that much, and those from the blank were mostly more negative than the measured ones.", "threshold_shift_of_all_cells_V": {"mean": -0.312, "standard_error": 0.072, "cells": 128, "mean_from_the_stack_with_no_layer": -0.099}, "r2SCAN": {"vacuum_step_hafnia_less_silica_eV": 0.252, "slab_gap_eV": 3.762, "highest_filled_state_shares": {"O": 0.95, "Si": 0.0, "Hf": 0.04, "La": 0.0, "Dy": 0.0}, "lowest_empty_state_shares": {"O": 0.69, "Si": 0.23, "Hf": 0.01, "La": 0.03, "Dy": 0.04}, "threshold_shift_V": -1.954, "largest_force_left_eV_per_angstrom": 0.105, "dopants": {"Dy": {"effective_coordination_number": 5.31, "oxygen_bond_angstrom": 2.263, "share_of_its_oxygens_on_Si": 0.33, "share_of_its_oxygens_on_Hf": 0.78}, "La": {"effective_coordination_number": 4.29, "oxygen_bond_angstrom": 2.36, "share_of_its_oxygens_on_Si": 0.0, "share_of_its_oxygens_on_Hf": 1.0}}, "Si_O_Si_bridges": 46, "oxygens_on_one_Si": 4, "O_O_bonds": 0}, "structure_from_the_learned_potentials": {"cell_angstrom": [10.5, 10.5, 28.0], "elements": "O Si Si O O Si Si O O Si O O Si O O O O O Si O O O O O O O O O Si O O Si O O O Si Si O O O Si O O O Si O O Si O O Si Si Si O Si O O O O Si O O Si Si Si O Si Si O O O O O O Hf O Hf Hf O O O O Hf Hf O Hf O O O O O O Hf Hf O O Hf Hf O O Hf O O Hf Hf O O O O Hf Hf O O Hf O O Hf O O O O O Hf O O Hf O Hf O Hf O O O O Hf O O O Hf O O O O Hf La O O Dy O O O O La Dy", "tags": "0111010000010110100011110101010100000000111101111010001110010101110110011122112221212211122212112211221222211112112111221212121112222212112211211111111111", "positions_angstrom": [[0.079, 10.281, 7.709], [9.561, 8.282, 13.567], [8.441, 5.247, 10.932], [1.159, 3.82, 9.868], [1.404, 2.57, 7.505], [6.777, 3.923, 8.995], [5.028, 10.358, 7.073], [2.867, 2.865, 5.395], [10.083, 4.404, 7.728], [9.795, 4.608, 6.117], [2.537, 8.238, 8.477], [9.526, 0.991, 12.7], [1.362, 2.436, 5.883], [3.162, 7.428, 15.168], [5.33, 3.284, 13.033], [9.0, 10.304, 5.55], [8.04, 6.846, 10.693], [5.268, 10.115, 8.652], [1.043, 3.939, 8.305], [8.203, 4.44, 5.766], [8.792, 9.178, 9.484], [6.076, 5.421, 8.969], [0.77, 2.694, 11.962], [1.106, 9.31, 10.014], [4.459, 1.349, 6.769], [2.322, 8.191, 12.105], [0.972, 0.906, 5.493], [4.994, 7.674, 9.92], [0.024, 10.211, 6.071], [9.928, 5.015, 11.457], [4.045, 9.175, 6.54], [6.027, 4.005, 11.801], [6.815, 3.069, 7.549], [0.403, 8.743, 5.55], [2.076, 5.134, 7.91], [9.358, 0.05, 8.761], [3.682, 5.298, 8.132], [0.218, 3.483, 5.356], [10.279, 6.094, 5.667], [7.656, 1.917, 5.43], [5.108, 6.097, 10.123], [3.815, 9.86, 10.785], [7.553, 4.51, 12.091], [1.541, 0.298, 11.93], [0.621, 7.326, 6.29], [3.687, 5.455, 9.734], [4.806, 1.658, 16.532], [5.172, 9.275, 10.045], [6.599, 9.29, 10.849], [2.228, 7.192, 6.079], [2.248, 9.566, 11.136], [4.264, 2.882, 6.241], [7.805, 0.562, 6.295], [8.265, 0.832, 7.84], [0.124, 1.22, 11.577], [6.019, 3.239, 10.314], [8.239, 4.35, 9.579], [6.435, 10.212, 6.291], [4.238, 3.925, 7.498], [1.289, 6.863, 11.911], [4.31, 6.599, 7.378], [0.907, 6.866, 10.321], [3.308, 7.849, 7.088], [0.813, 4.19, 11.386], [1.095, 7.934, 9.118], [9.985, 0.973, 10.049], [7.058, 3.302, 5.978], [8.06, 8.514, 10.809], [5.351, 5.538, 11.623], [5.545, 3.432, 5.361], [0.199, 7.421, 7.875], [6.845, 3.59, 18.064], [7.641, 0.997, 15.12], [4.297, 9.287, 17.204], [4.153, 3.769, 21.118], [0.271, 3.772, 22.592], [5.838, 8.84, 18.509], [5.642, 5.378, 18.233], [5.569, 5.524, 20.635], [3.039, 5.519, 20.83], [2.713, 0.268, 22.64], [9.597, 7.31, 19.064], [6.817, 2.018, 22.218], [3.12, 7.536, 17.237], [8.29, 5.52, 20.83], [6.818, 9.018, 22.218], [9.425, 8.843, 16.913], [10.034, 1.665, 16.68], [6.506, 5.416, 16.144], [7.962, 7.268, 22.642], [5.522, 3.772, 22.59], [5.566, 2.022, 20.633], [1.351, 3.116, 15.822], [1.568, 9.017, 22.22], [0.97, 4.713, 16.846], [1.815, 9.234, 16.705], [1.568, 5.518, 22.221], [4.154, 7.27, 21.119], [0.187, 7.209, 13.022], [8.549, 7.536, 14.549], [1.568, 2.018, 22.218], [0.272, 0.272, 22.592], [2.193, 1.044, 15.229], [9.405, 3.769, 21.118], [9.404, 7.271, 21.118], [0.271, 7.274, 22.594], [0.317, 2.023, 20.635], [8.816, 8.818, 12.197], [10.192, 2.918, 14.62], [6.066, 10.498, 15.914], [0.09, 5.589, 18.43], [3.04, 9.018, 20.83], [3.017, 3.771, 14.893], [0.212, 1.783, 18.567], [7.963, 0.268, 22.641], [1.503, 0.115, 18.771], [8.151, 7.428, 16.56], [1.475, 7.175, 18.279], [2.712, 7.266, 22.643], [3.039, 2.021, 20.829], [9.537, 0.198, 19.04], [8.289, 9.02, 20.83], [2.89, 0.446, 17.411], [2.714, 3.768, 22.644], [4.079, 5.728, 16.999], [9.403, 0.27, 21.117], [4.182, 0.559, 19.017], [5.553, 2.071, 18.521], [4.608, 10.34, 14.491], [4.153, 0.27, 21.117], [5.521, 0.274, 22.591], [0.319, 5.524, 20.636], [8.29, 2.02, 20.828], [5.521, 7.272, 22.594], [0.203, 8.983, 18.419], [0.318, 9.022, 20.634], [1.996, 2.301, 17.607], [9.097, 5.711, 17.041], [6.818, 5.518, 22.22], [5.568, 9.022, 20.635], [4.376, 7.357, 18.95], [9.836, 3.69, 18.924], [7.964, 3.768, 22.643], [9.579, 0.975, 14.725], [4.533, 5.58, 14.785], [4.475, 3.765, 18.987], [10.414, 9.511, 14.272], [2.275, 9.348, 14.567], [6.563, 0.254, 17.973], [6.545, 8.648, 16.333], [1.807, 5.309, 12.123], [6.877, 7.121, 18.333], [8.272, 3.8, 16.284], [4.06, 1.941, 14.347]]}, "structure_after_r2SCAN": {"cell_angstrom": [10.5, 10.5, 28.0], "elements": "O Si Si O O Si Si O O Si O O Si O O O O O Si O O O O O O O O O Si O O Si O O O Si Si O O O Si O O O Si O O Si O O Si Si Si O Si O O O O Si O O Si Si Si O Si Si O O O O O O Hf O Hf Hf O O O O Hf Hf O Hf O O O O O O Hf Hf O O Hf Hf O O Hf O O Hf Hf O O O O Hf Hf O O Hf O O Hf O O O O O Hf O O Hf O Hf O Hf O O O O Hf O O O Hf O O O O Hf La O O Dy O O O O La Dy", "tags": "0111010000010110100011110101010100000000111101111010001110010101110110011122112221212211122212112211221222211112112111221212121112222212112211211111111111", "positions_angstrom": [[0.079, 10.281, 7.709], [9.45, 8.153, 13.491], [8.419, 5.208, 10.901], [1.159, 3.788, 9.861], [1.404, 2.57, 7.505], [6.759, 3.913, 8.987], [5.028, 10.358, 7.073], [2.867, 2.865, 5.395], [10.083, 4.404, 7.728], [9.795, 4.608, 6.117], [2.537, 8.238, 8.477], [9.421, 0.898, 12.498], [1.362, 2.436, 5.883], [2.804, 7.296, 14.826], [5.221, 3.264, 12.953], [9.0, 10.304, 5.55], [8.008, 6.793, 10.594], [5.268, 10.115, 8.652], [1.043, 3.939, 8.305], [8.203, 4.44, 5.766], [8.774, 9.169, 9.436], [6.066, 5.416, 8.949], [0.769, 2.648, 11.944], [1.07, 9.291, 9.986], [4.459, 1.349, 6.769], [2.303, 8.152, 12.01], [0.972, 0.906, 5.493], [4.962, 7.665, 9.892], [0.024, 10.211, 6.071], [9.907, 4.972, 11.428], [4.045, 9.175, 6.54], [5.984, 3.983, 11.768], [6.815, 3.069, 7.549], [0.403, 8.743, 5.55], [2.076, 5.134, 7.91], [9.358, 0.05, 8.761], [3.682, 5.298, 8.132], [0.218, 3.483, 5.356], [10.279, 6.094, 5.667], [7.656, 1.917, 5.43], [5.11, 6.096, 10.112], [3.794, 9.858, 10.738], [7.517, 4.467, 12.046], [1.529, 0.267, 11.892], [0.621, 7.326, 6.29], [3.687, 5.447, 9.728], [4.481, 1.533, 16.146], [5.157, 9.263, 10.034], [6.586, 9.257, 10.809], [2.228, 7.192, 6.079], [2.236, 9.545, 11.082], [4.264, 2.882, 6.241], [7.805, 0.562, 6.295], [8.265, 0.832, 7.84], [0.11, 1.19, 11.518], [5.972, 3.228, 10.275], [8.228, 4.305, 9.55], [6.435, 10.212, 6.291], [4.238, 3.925, 7.498], [1.267, 6.826, 11.873], [4.31, 6.599, 7.378], [0.888, 6.826, 10.282], [3.308, 7.849, 7.088], [0.795, 4.151, 11.38], [1.093, 7.915, 9.113], [10.028, 0.995, 9.966], [7.058, 3.302, 5.978], [8.03, 8.462, 10.733], [5.337, 5.535, 11.609], [5.545, 3.432, 5.361], [0.199, 7.421, 7.875], [6.505, 3.423, 17.794], [7.288, 0.827, 14.748], [3.939, 9.175, 16.699], [3.715, 3.65, 20.717], [-0.167, 3.653, 22.191], [5.384, 8.746, 18.135], [5.269, 5.199, 17.854], [5.131, 5.405, 20.234], [2.601, 5.4, 20.429], [2.275, 0.149, 22.239], [9.118, 7.223, 18.562], [6.379, 1.899, 21.817], [2.71, 7.398, 16.89], [7.852, 5.4, 20.429], [6.38, 8.899, 21.817], [9.078, 8.93, 16.559], [9.629, 1.547, 16.367], [6.052, 5.13, 15.856], [7.524, 7.148, 22.241], [5.084, 3.653, 22.189], [5.128, 1.903, 20.232], [1.022, 3.018, 15.476], [1.13, 8.898, 21.818], [0.659, 4.627, 16.492], [1.45, 9.123, 16.421], [1.13, 5.399, 21.819], [3.716, 7.15, 20.718], [0.171, 7.164, 12.979], [8.418, 7.371, 14.399], [1.13, 1.899, 21.817], [-0.166, 0.153, 22.19], [1.906, 0.958, 14.965], [8.967, 3.65, 20.717], [8.966, 7.152, 20.717], [-0.167, 7.154, 22.193], [-0.121, 1.904, 20.233], [8.785, 8.718, 12.104], [9.821, 2.809, 14.356], [5.712, 10.3, 15.523], [-0.295, 5.469, 18.03], [2.602, 8.899, 20.429], [2.654, 3.643, 14.495], [-0.154, 1.683, 18.217], [7.525, 0.149, 22.24], [1.141, 0.034, 18.449], [7.902, 7.4, 16.432], [1.059, 7.06, 17.935], [2.274, 7.147, 22.242], [2.601, 1.902, 20.428], [9.161, 0.102, 18.664], [7.852, 8.901, 20.429], [2.516, 0.342, 17.071], [2.276, 3.649, 22.242], [3.667, 5.607, 16.69], [8.965, 0.151, 20.716], [3.838, 0.357, 18.625], [5.203, 1.935, 18.142], [4.259, 10.209, 14.065], [3.715, 0.151, 20.716], [5.083, 0.154, 22.19], [-0.119, 5.404, 20.234], [7.852, 1.901, 20.427], [5.083, 7.153, 22.192], [-0.132, 8.915, 18.056], [-0.12, 8.903, 20.233], [1.622, 2.197, 17.265], [8.74, 5.576, 16.628], [6.38, 5.399, 21.818], [5.13, 8.903, 20.234], [3.908, 7.325, 18.573], [9.434, 3.581, 18.512], [7.526, 3.649, 22.241], [9.244, 0.799, 14.519], [4.183, 5.455, 14.48], [4.072, 3.601, 18.565], [10.229, 9.442, 14.125], [2.066, 9.28, 14.291], [6.19, 0.099, 17.574], [6.256, 8.472, 15.912], [1.802, 5.278, 12.08], [6.426, 7.013, 17.986], [7.937, 3.624, 15.967], [3.768, 1.84, 14.046]]}, "notes_on_the_results": {"known_limit": "Where our DFT code holds a lanthanide's 4f shell in the core, it uses pslibrary's PAW files with an added f projector. That projector was set by agreement with VASP, so a repeat in VASP isn't wholly independent. "}, "run_times": ["melt and quench of 2 cells with the learned potential PET-MAD, 64 runs (154 atoms): 1,974 to 5,751 s each on 4 vCPUs (AMD EPYC, Intel Xeon).", "r²SCAN relaxation in our DFT code, 128 runs (154 atoms): 101 to 719 s each on 16 vCPUs (AMD EPYC, Intel Xeon).", "HSE06 single point in our DFT code, 4 runs (154 atoms): 476 to 935 s each on 16 vCPUs (AMD EPYC, Intel Xeon)."]}